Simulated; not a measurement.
{"formula": "Cr3Si4", "space_group": "I4/mmm", "property": "surface energy and work function", "of": {"face": "(1 1 0)", "termination": "Cr3Si4, with Cr3Si4 at 2.14 Å beneath it as cut"}, "method": {"name": "r²SCAN on a slab", "program": "dft", "known_error": "In our r²SCAN tests, work functions were 0.2 eV too low on average and up to 0.7 (37 faces of 16 crystals), and five elements' mean surface energies within 21% of measurement; compounds' are untested."}, "notes": ["The slab has no spin, so any moment that Cr would take up at the face is left out.", "The surface stress is rough: in our test on one face of a metal, it went from 0.8 to 1.9 N/m with the mesh and the thickness.", "The cut breaks 21.1 Cr–Cr (2.58 to 3.02 Å), 21.1 Cr–Si (2.43 to 2.46 Å) and 10.5 Si–Si (2.53 Å) bonds per nm², for the two new faces together.", "The slab is bare and stoichiometric. A learned potential (PET-OMat) chose its cut and starting positions, from which r²SCAN relaxed it. A reconstruction may have been missed, and no other thickness was tried.", "The remaining notes are on the crystal's structure and ground state.", "r²SCAN puts the magnetic metals Cr, Fe and Co too low in energy beside many of their compounds, so one that has been made can seem unstable, most of all where that element is among its competing phases."], "structure": {"cell": {"a": 3.023, "c": 17.748}, "sites": [["Cr", "2a", 0, 0, 0], ["Cr", "4e", 0, 0, 0.2906], ["Si", "4e", 0, 0, 0.1448], ["Si", "4e", 0, 0, 0.4312]], "relaxed_in": "r²SCAN", "starting_structure": "a calculated one from the Alexandria database", "slab": {"atoms": 35, "thickness_A": 10.7, "surface_cell": {"a": 4.28, "b": 9.13, "gamma": 103.5}}}, "values": {"surface_energy_J_per_m2": 1.93, "work_function_eV": 4.45, "tensile_surface_stress_averaged_over_directions_N_per_m": 3.4, "outer_atoms_move_out_from_slab_middle_A": {"Cr": {"least": -0.2, "greatest": -0.05}, "Si": 0.08}}, "ground_state": {"method": "r²SCAN", "program": "dft", "energy_above_hull_meV_per_atom": 64, "magnetic_order": "none"}, "run_times": {"this_property": ["The learned potential PET-OMat, first guess at the structure, which DFT may not use (7 atoms): 14 s on 4 vCPUs (Intel Xeon).", "The learned potential PET-OMat, screening and relaxations of candidate slabs, 3 runs (at most 112 atoms): from 34 s (1 face) to 2.6 min (14 faces) on 16 vCPUs (AMD EPYC), summing to 3.8 min.", "r²SCAN relaxation in a fixed cell, 2 runs (cell with vacuum, 5 steps): 16 s (14 atoms, 144 k-points) and 3.0 min (35 atoms, 36 k-points) on 4 vCPUs (Intel Xeon).", "r²SCAN single point (35 atoms, 78 k-points, cell with vacuum): 40 s on 16 vCPUs (AMD EPYC).", "r²SCAN single point, 3 runs: from 27 s (7 atoms, 2,592 k-points) to 67 s (7 atoms, 2,418 k-points) on 4 vCPUs, summing to 2.1 min.", "r²SCAN relaxation in a fixed cell (28 atoms, 48 k-points, cell with vacuum, 6 steps): 37 s on 16 vCPUs (AMD EPYC).", "r²SCAN single point (28 atoms, 108 k-points, cell with vacuum): 40 s on 16 vCPUs (AMD EPYC).", "r²SCAN single point (7 atoms, 2,376 k-points): 57 s on 4 vCPUs (AMD EPYC).", "Together these used 2.0 vCPU-hours.", "These runs were for 3 cuts of its faces together."]}}